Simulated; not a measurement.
{"formula": "RhPO4", "space_group": "Imma", "property": "large polarons", "method": {"name": "r²SCAN, by Fröhlich's model and Feynman's solution of it, from the band masses, the Born charges and the vibrations at Γ", "program": "dft", "known_error": "In our tests on six simple semiconductors and halides, the electrons' coupling lay within 20% of the value that follows from measurements in five (listed by Devreese, arXiv:cond-mat/0004497) and was half of it in CuCl (whose measured phonon we took from memory), and holes, edges of d or f bands and compounds of Pb, Bi or Po weren't tested."}, "notes": ["Masses are in electron masses, at the polar phonons' energy from each band edge, and α is the Fröhlich coupling. The model leaves out short-range forces, which can trap a carrier whatever its α.", "Here k is in the reciprocal vectors of the cell that is given.", "The remaining notes are on the crystal's structure and ground state.", "In our tests on compounds of Rh, Ir, Pd, Pt or Au with oxygen or a halogen, the gap in r²SCAN was typically 30 to 50% narrower than HSE06's, which may itself be too wide."], "caution": "Some of these results are doubtful; see the notes after them.", "values": {"electron_frohlich_coupling": 1.19, "electron_polaron_binding_meV": 108, "electron_polaron_mass_m_e": 1.6, "hole_frohlich_coupling": 1.71, "hole_polaron_binding_meV": 153, "hole_polaron_mass_m_e": 6.2, "mean_longitudinal_polar_phonon_meV": 88}, "structure": {"cell": {"a": 10.419, "b": 13.165, "c": 6.413}, "sites": [["Rh", "4a", 0, 0, 0], ["Rh", "8g", 0.25, 0.1314, 0.25], ["P", "4e", 0, 0.25, 0.0808], ["P", "8g", 0.25, 0.5758, 0.25], ["O", "8h", 0, 0.1535, 0.9522], ["O", "8i", 0.1223, 0.25, 0.2267], ["O", "16j", 0.1373, 0.0069, 0.2223], ["O", "16j", 0.2243, 0.1386, 0.5604]], "relaxed_in": "r²SCAN", "starting_structure": "a calculated one from the Materials Project"}, "ground_state": {"method": "r²SCAN", "program": "dft", "energy_above_hull_meV_per_atom": 0, "magnetic_order": "none"}, "notes_on_the_results": {"notes": ["ε∞ is 4.64 and ε₀ is 6.82, and 1/ε∞ − 1/ε₀, as a mean over directions, is 0.0689. The longitudinal polar modes that screen most lie between 35 and 153 meV. One mean stands for them only roughly.", "Electrons, at Γ: the conductivity mass is 1.1, and α uses ⟨√m⟩² = 1.8. Summed over the polar modes, α is 1.19, and with a mean phonon of 89 meV the length √(ħ/2mω) is 4.8 Å. That is only a few atomic spacings, so the model's values are rough. The polaron is bound by 108 meV, and its mass is 1.6. With the band's anisotropy, the coupling adds to the polaron's mass, to first order, as α = 2.04 would in a round band. By direction and band, the masses run from about 0.35 to 10 or more, so one mass stands for them only roughly. Many carriers would lie further from the edge than the band was followed, so the conductivity mass and the polaron's mass are rough. Another valley at a point near k = (0, 1, 0.11), 0.06 eV further from the gap, is left out.", "Holes, at a point near k = (0.35, 0, 0): the conductivity mass is 4.4, and α uses ⟨√m⟩² = 3.6. Summed over the polar modes, α is 1.71, and with a mean phonon of 88 meV the length √(ħ/2mω) is 3.5 Å. The polaron is bound by 153 meV, and its mass is 6.2. So heavy a carrier, with so short a length, may really be a small polaron, which this model doesn't describe.", "Each band within 0.12 eV of an edge is calculated out to 0.4 Å⁻¹ from it, and interpolated smoothly between the calculated directions. The conductivity mass is from the carriers' mean squared speed in those bands, by Boltzmann's weights. Their kT is set to two fifths of the phonons' energy, so that a parabolic band's current would be carried at that energy.", "For the coupling and the range of masses, a band is taken as a parabola in each direction, which understates α and the polaron's mass where it flattens further out. Where it doesn't reach the phonons' energy, the parabola is fitted where it comes nearest to that, and is rough. In the coupling, a split-off band counts by its Boltzmann factor at 300 K, or is left out if it's over 0.04 eV away and flat in some direction. A polaron's mass is the conductivity mass times the factor that Feynman's whole solution gives for the ellipsoid that best fits its band."]}, "run_times": {"this_property": ["r²SCAN DFPT Γ-point phonons, permittivity and Born charges with their ground state (36 atoms, 45 k-points, further k-points of its own for the field's response): 3.3 min on 16 vCPUs (AMD EPYC).", "r²SCAN single point with band energies, 2 runs (36 atoms, 24 k-points): 19 s (bands at 56 k-points) and 40 s (bands at 99 k-points) on 16 vCPUs (AMD EPYC).", "r²SCAN single point with band energies, 4 runs (36 atoms, 24 k-points): from 15 s (bands at 1 k-point) to 24 s (bands at 7 k-points) on 4 vCPUs (AMD EPYC), summing to 82 s.", "r²SCAN single point with band energies (36 atoms, 24 k-points, bands at 169 k-points): 56 s on 16 vCPUs (Intel Xeon).", "Together these used 89 vCPU-minutes."]}}